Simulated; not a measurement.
{"formula": "Ca2GeO4", "space_group": "I4/mmm", "property": "surface energy and band edges", "of": {"face": "(1 0 1)", "termination": "half a plane of O, with Ca at 0.52 Å beneath it as cut"}, "method": {"name": "r²SCAN on a slab", "program": "dft"}, "notes": ["The cut leaves half of one plane on each side, and a face that ends in a whole plane can have very different values.", "The cut breaks 34.9 Ca–O (2.53 to 2.64 Å) and 4.4 Ge–O (1.87 Å) bonds per nm², for the two new faces together.", "The slab is bare and stoichiometric. A learned potential (PET-OMat) chose its cut and starting positions, from which r²SCAN relaxed it, with its middle held.", "The remaining notes are on the crystal's structure and ground state.", "A real form can lie above another if it is made at high pressure or temperature. DFT can also misrank two forms, as r²SCAN puts rutile above anatase, and hcp Co above bcc.", "The gap in r²SCAN is typically 20 to 30% too narrow, by our tests."], "caution": "Some of these results are doubtful; see the notes after them.", "values": {"surface_energy_J_per_m2": null, "ionisation_energy_eV": null, "electron_affinity_eV": null}, "structure": {"cell": {"a": 3.73, "c": 11.706}, "sites": [["Ca", "4e", 0, 0, 0.3543], ["Ge", "2a", 0, 0, 0], ["O", "4c", 0, 0.5, 0], ["O", "4e", 0, 0, 0.1614]], "relaxed_in": "r²SCAN", "starting_structure": "a calculated one from the Materials Project", "slab": {"atoms": 84, "thickness_A": 21.3, "surface_cell": {"a": 6.42, "b": 7.46, "gamma": 73.1}}}, "ground_state": {"method": "r²SCAN", "program": "dft", "energy_above_hull_meV_per_atom": 99, "magnetic_order": "none"}, "notes_on_the_results": {"notes": ["More than 3.5 Å below the face, neighbouring atoms move 0.6 Å against each other as the slab relaxes, so it may no longer be a piece of this crystal. So its figures are unreliable, and none is given as a value.", "The remaining notes are on the crystal's structure and ground state.", "The crystal lies 99 meV per atom above another structure of this formula, a measured one (COD 2104154) in space group Pnma."], "on_the_method": {"known_error": "None applies, since it gives no value."}}, "run_times": {"this_property": ["The learned potential PET-OMat, first guess at the structure, which DFT may not use (7 atoms): 10 s on 4 vCPUs (AMD EPYC).", "The learned potential PET-OMat, screening and relaxations of candidate slabs, 3 runs (at most 128 atoms): from 61 s (1 face) to 8.7 min (13 faces) on 16 vCPUs, summing to 11 min.", "r²SCAN relaxation in a fixed cell (21 atoms, 25 k-points, cell with vacuum, 4 steps): 11 s on 4 vCPUs (AMD EPYC).", "r²SCAN relaxation in a fixed cell, 5 runs (cell with vacuum): from 5 s (28 atoms, 25 k-points, 2 steps) to 49 s (84 atoms, 9 k-points, 9 steps) on 16 vCPUs (AMD EPYC), summing to 2.5 min.", "r²SCAN single point, 9 runs: from 5 s (7 atoms, 180 k-points) to 47 s (42 atoms, 16 k-points, cell with vacuum) on 4 vCPUs (AMD EPYC), summing to 2.4 min.", "r²SCAN single point, 2 runs (12 k-points, cell with vacuum): 22 s (56 atoms) and 33 s (84 atoms) on 16 vCPUs (AMD EPYC).", "r²SCAN single point with band energies, 3 runs (cell with vacuum): from 14 s (28 atoms, 36 k-points, bands at 23 k-points) to 95 s (84 atoms, 12 k-points, bands at 20 k-points) on 16 vCPUs (AMD EPYC), summing to 2.8 min.", "r²SCAN single point with band energies, 2 runs (7 atoms, bands at 1 k-point): 4 s (75 k-points) and 5 s (147 k-points) on 4 vCPUs (AMD EPYC).", "HSE06 single point with band energies (7 atoms, 75 k-points, bands at 3 k-points): 8 s on 16 vCPUs (AMD EPYC).", "HSE06 single point, 2 runs (cell with vacuum): 43 s (21 atoms, 16 k-points) and 2.3 min (28 atoms, 9 k-points) on 16 vCPUs (AMD EPYC).", "Together these used 5.7 vCPU-hours.", "These runs were for 3 cuts of its faces together."]}}